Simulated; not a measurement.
{"formula": "Sr3NbO6", "space_group": "P2_1/c", "property": "Bader charges", "method": {"name": "r²SCAN, with Bader's analysis of the density", "program": "our DFT code", "known_error": "In our tests on over 100 crystals, our DFT code's and VASP's mean charges of an element differed by 0.01 e in the median, and by about 0.3 e at most, in perchlorates, where our DFT code's match a calculation with all the electrons."}, "notes": ["Sites are numbered by element in the order of the structure's list, and are given only where an element's atoms differ by 0.05 e or more.", "A Bader charge is not an oxidation state: in a salt it's usually smaller, and in an alloy it also counts how the atoms share the space.", "Our own script averages the atoms' charges, and gives any maximum of the density on a bond between two like atoms of a non-metal or metalloid to those atoms.", "Electrons between the atoms, as in an electride, count as an atom's unless the density has a maximum there.", "The remaining notes are on the crystal's structure and ground state.", "Without a U, r²SCAN can turn an insulating oxide or halide with moments into a metal.", "r²SCAN can give a metal moments that are too large, or that the real one lacks, and can choose the wrong order."], "caution": "The crystal's structure or ground state is in some doubt; see the notes after the results.", "structure": {"cell": {"a": 5.885, "b": 6.162, "c": 10.211, "beta": 124.61}, "sites": [["Sr", "2a", 0, 0, 0], ["Sr", "4e", 0.2222, 0.0544, 0.7414], ["Nb", "2d", 0.5, 0, 0.5], ["O", "4e", 0.1797, 0.1767, 0.4521], ["O", "4e", 0.258, 0.7353, 0.4289], ["O", "4e", 0.3923, 0.054, 0.2791]], "relaxed_in": "r²SCAN", "starting_structure": "a calculated one from the Alexandria database"}, "values": {"mean_charges_e": {"Sr": 1.61, "Nb": 2.87, "O": -1.28}, "charges_of_unlike_sites_e": {"O1": -1.35, "O2": -1.25, "O3": -1.25}, "mean_basin_volumes_Å3": {"Sr": 16.8, "Nb": 8.9, "O": 15.5}}, "ground_state": {"method": "r²SCAN", "program": "our DFT code", "energy_above_hull_meV_per_atom": 93, "magnetic_order": "ferromagnetic", "kind_of_order_is_decided_in_this_method": false}, "notes_on_the_results": {"notes": ["The remaining notes are on the crystal's structure and ground state.", "The magnetic order is undecided, since the lowest states are too close to rank with confidence."]}, "run_times": {"this_property": ["Our DFT code, r²SCAN single point with Bader charges (20 atoms, 294 k-points, spin-polarised): 84 s on 16 vCPUs (Intel Xeon)."]}}